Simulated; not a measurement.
{"formula": "ZnGa2O4", "space_group": "Fd-3m", "property": "point defect", "of": {"defect": "Ga vacancy"}, "method": {"name": "r²SCAN supercell at one k-point, searched from several starting structures in PBEsol, corrected for its size, and set against HSE06's band edges", "program": "VASP 6.6.1, with our DFT code for the band edges and the permittivity, and pydefect 0.10.1 for the correction", "known_error": "This sort of defect wasn't checked systematically, but donors' levels deeper than 0.1 eV were 0.4 eV from measured ones on average, and anion vacancies' 0.6 eV, and localised holes were up to 0.8 eV too deep; formation energies were 0.5 eV off for Schottky and Frenkel pairs, nearly all in halides, and a like calculation of neutral oxygen vacancies was 0.8 eV off."}, "notes": ["At a charge of −1 or above, the vacancy's holes can bond the anions around it in many ways. So further starting structures brought those anions together, or moved one towards the empty site. The most promising new structures, if any, were also relaxed in r²SCAN, and count where it finds them clearly lower. A still lower one isn't ruled out.", "The remaining notes are on the crystal's structure and ground state.", "The gap in r²SCAN is typically 20 to 30% too narrow, by our tests."], "caution": "Some of these results are doubtful; see the notes after them.", "values": {"host_band_gap_eV": 4.4, "stable_charges": null, "transition_levels": [{"charges": "-1/-2", "above_valence_band_eV": null, "below_conduction_band_eV": null}, {"charges": "-2/-3", "above_valence_band_eV": 2.64, "below_conduction_band_eV": 1.76, "kind": "hole localised at the defect"}], "formation_energy_with_fermi_level_at_valence_band_top_eV": {"+2": 4.14, "+1": 4.97, "-1": null, "-2": 9.43, "-3": 12.06}, "formation_energy_with_fermi_level_in_mid_gap_eV": 5.03, "growth_for_these_energies": {"favours_the_defect": "most", "chemical_potentials_from_elements_at_0_K_eV": {"Ga": -3.76}, "in_equilibrium_with": ["O₂ gas at 1000 K and 1 bar", "solid ZnO from the Materials Project"]}, "opposite_growth": {"chemical_potentials_from_elements_at_0_K_eV": {"Ga": -0.03}, "in_equilibrium_with": ["elemental Zn", "solid GaO from our own calculations"], "adds_to_formation_energy_eV": 3.72}, "unpaired_electrons": {"-2": 1, "-3": 0}, "capture_of_a_carrier": {"charge_before": -2, "captures": "electron", "zero_phonon_line_eV": 1.76, "relaxation_energy_eV": 1.07, "mean_phonon_energy_meV": 55, "huang_rhys_factor": 19.6, "classical_barrier_to_nonradiative_capture_eV": 0.11, "emission_peak_if_radiative_eV": 0.69, "emission_width_at_300_K_eV": 0.64}}, "structure": {"origin_choice": 2, "cell": {"a": 8.328}, "sites": [["Zn", "8a", 0.125, 0.125, 0.125], ["Ga", "16d", 0.5, 0.5, 0.5], ["O", "32e", 0.2616, 0.2616, 0.2616]], "relaxed_in": "r²SCAN", "starting_structure": "a calculated one from the Materials Project"}, "ground_state": {"method": "r²SCAN", "program": "our DFT code", "energy_above_hull_meV_per_atom": 0, "magnetic_order": "none"}, "notes_on_the_results": {"notes": ["Charges from +3 to −3 were calculated, in a supercell of 84 atoms whose images lie 10.2 Å apart. There, at one mean-value k-point, away from Γ, VASP relaxed 49 defect structures with PBEsol, and then, with r²SCAN, the best at each charge that the defect held. A relaxation stops, often at its first step in the second functional, once it is predicted to gain under 4 meV more in the first or 8 meV in the second, and that gain is counted. One that runs out of steps may have up to 50 meV left. The size correction (after Kumagai and Oba) uses a static permittivity of 10.5.", "Aligned by the mean electrostatic potential, HSE06's valence-band top lies 0.85 eV below r²SCAN's, and its conduction-band bottom 0.32 eV above r²SCAN's, whose gap is 3.23 eV with the supercell's settings. Unless it is said below, a deep level stays put while those edges move, so its depth changes by that edge's shift.", "At the level (−2/−3) the hole is localised on a single O (one with 2 Ga and 1 Zn neighbours). Its energy is taken from the orbital that it empties, in the distorted cell with that orbital filled, since r²SCAN would spread it out, and moves with the valence-band top from r²SCAN to HSE06.", "At a charge of −3, its 6 nearest O (at first 1.99 Å away) move about 0.2 Å outwards. At a charge of +1, one O atom nearby moves 1.7 Å, into the empty site, and then has 2 O at 1.50 Å. At a charge of +2, with one unpaired electron and 56% of the atoms' spin on one O, one O atom nearby moves 2.0 Å, into the empty site, and then has 2 O at 1.45 to 1.50 Å. At a charge of −2 the defect has the localised hole. 78% of its orbital is on one O. The O's bond to Zn, of 1.88 Å, lengthens by 0.08 Å, and its 2 bonds to Ga, of 1.89 Å, lengthen by 0.14 Å.", "At a charge of −2 the defect can capture an electron from the conduction-band bottom, which frees 1.76 eV. The atoms then move, by 1.9 amu^½ Å in mass-weighted distance, and give 1.07 eV to phonons, so the emission peaks at 0.69 eV. Of that relaxation, 0.38 eV is the correction for the cell's size, mostly for the ions' polarisation beyond it. The motion and its forces are only those within the cell. By the forces that set off that motion, the phonons' mean energy is 55 meV, and so the Huang–Rhys factor is 20. That makes the band 0.57 eV wide at half its height in the cold, and 0.64 eV at 300 K. The two states' parabolas cross 0.11 eV up, which is the classical barrier to capture without light. Any error in HSE06's gap passes into these energies. Stiff modes rule the phonons' mean energy, so the Huang–Rhys factor is a lower bound. In our tests in GaN, this method's emission peaks were 0.15 to 0.9 eV too low.", "These further numbers aren't settled. States at a charge of +3, 0 and −1 aren't counted, since this method can't put a further, loosely held hole on the same footing as the trapped first one. If they are counted, then by r²SCAN's own states, at +3, +2, +1, 0, −1, −2 and −3, without the trapped one, (+3/+2) lies 0.18 eV above the valence-band top, (+1/0) lies 1.24 eV above the valence-band top, (0/−1) lies 1.46 eV above the valence-band top and (−1/−2) lies 1.97 eV above the valence-band top.", "With the Fermi level at the valence-band top, Zn on Ga's site and a distant vacancy of Zn together cost 1.3 eV less, so there this vacancy may turn into such a pair. By this method a hole also traps itself in the perfect crystal, by perhaps 0.20 eV, so no more than the rest of its depth binds it to the defect. Whether a charge more positive than −1 is stable isn't known, since that turns on an energy that this method can't give.", "These numbers aren't settled, and are only for information. The charges that came out stable are +2, +1, −2 and −3. With the Fermi level at the valence-band top, the formation energy came out at 9.18 eV or less at a charge of −1. A bound isn't a run's energy, but that of the next charge with a weakly bound carrier added. Counted from the valence-band top, the runs put the level (+2/+1) at 0.84 eV and the level (+1/−2) at 1.49 eV.", "O₂ is taken as no richer than at 1000 K and 1 bar, and all else is at 0 K. With the Fermi level less than 0.38 eV below the conduction-band bottom its energy is below zero, so it would form until it had pushed the Fermi level back.", "The size correction reaches 2.4 eV, so the energy at a charge of −3 is less sure. Only the nearest neighbours are listed, so longer bonds may be left out. HSE06 often makes so wide a gap too narrow, by a few tenths of an eV or, in the widest, by over 2 eV, so levels may lie further from one edge or both than is given, and one just inside the true gap may be missed. The edges' error also passes into the formation energies of charged states, and of those with a shallow or localised carrier.", "The remaining notes are on the crystal's structure and ground state.", "Learned potentials relaxed some other structures of this formula and put them higher, and DFT didn't calculate them, so one may still be lower."]}, "run_times": {"this_property": ["Our DFT code, r²SCAN single point (14 atoms, 4×4×4 k-mesh): 5 s on 4 vCPUs (Intel Xeon Platinum 8259CL).", "Our DFT code, HSE06 single point with band energies (14 atoms, 4×4×4 k-mesh, bands at 1 k-point): 22 s on 16 vCPUs (AMD EPYC).", "Our DFT code, r²SCAN single point with band energies (14 atoms, 5×5×5 k-mesh, bands at 4 k-points): 6 s on 4 vCPUs (AMD EPYC).", "Our DFT code, r²SCAN DFPT Γ-point phonons, permittivity and Born charges with their ground state (14 atoms, 4×4×4 k-mesh, further k-points of its own for the field's response): 13 s on 16 vCPUs (AMD EPYC).", "pydefect, finite-size charge corrections, 62 runs: 2 to 3 s each on 4 vCPUs, summing to 2.5 min.", "Its runs, timed or not, include those on the perfect crystal, and any on an element, but not those behind its hull of competing phases."]}}